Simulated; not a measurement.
{"formula": "CsRbCuBr4", "space_group": "P2_1", "property": "magnetic ordering temperature, exchange couplings and magnons", "method": {"name": "r²SCAN+U+rVV10 (U = 3 eV on Cu) fit to collinear orders' energies, with a classical Monte Carlo", "program": "The DFT code and UppASD 6.0.2", "known_error": "Our tests had too few crystals with such spins to give its error."}, "notes": ["The couplings are from the energies of collinear orders, with the relaxed crystal held. 12 runs were made, in cells of up to 56 atoms. The k-meshes have 12 to 24 points.", "The magnons are from linear spin-wave theory without anisotropy.", "Without a U, this fit gave KCuF₃ five times its measured temperature, so with spins on Cu its temperatures may be far too high.", "The Curie–Weiss temperature is much rougher than an ordering temperature, and can have the wrong sign where couplings compete.", "A coupling's neighbours are the number of such pairs that an atom of its first site has, on average.", "With the same couplings, quantum spins S would have mean-field and Curie–Weiss temperatures (S + 1)/S times as large as these classical ones.", "With a U the couplings and magnons may still be too strong. Classical spins order too low, which can hide that in the temperature.", "The remaining notes are on the crystal's structure and ground state.", "In our tests on five chlorides and bromides, the gap in r²SCAN with a U was up to 1.5 eV too narrow.", "r²SCAN+U+rVV10 can choose the wrong magnetic order, or give one to a crystal that really has none."], "caution": "Some of these results are doubtful; see the notes after them.", "values": {"neel_temperature_K": 4.0, "mean_field_temperature_K": 5.5, "curie_weiss_temperature_K": -2.1, "model_keeps_the_order": true, "magnon_bandwidth_meV": 3.6, "fastest_magnon_speed_km_per_s": 1.6, "slowest_magnon_speed_km_per_s": 0.88, "mean_spins_with_what_they_induce_μB": {"Cu": 1.0}, "chief_couplings": [{"pair": "Cu–Cu", "distance_Å": 6.09, "neighbours": 2, "spins": "opposed", "J_meV": -0.09}, {"pair": "Cu–Cu", "distance_Å": 6.52, "neighbours": 2, "spins": "opposed", "J_meV": -0.33}, {"pair": "Cu–Cu", "distance_Å": 6.77, "neighbours": 2, "spins": "opposed", "J_meV": -0.07}, {"pair": "Cu–Cu", "distance_Å": 6.92, "neighbours": 2, "spins": "parallel", "J_meV": 0.04}, {"pair": "Cu–Cu", "distance_Å": 7.68, "neighbours": 2, "spins": "parallel", "J_meV": 0.18}]}, "structure": {"cell": {"a": 6.517, "b": 7.68, "c": 9.824, "beta": 101.87}, "sites": [["Cs", "2a", 0.2318, 0, 0.4122], ["Rb", "2a", 0.3318, 0.4871, 0.0465], ["Cu", "2a", 0.1213, 0.0163, 0.7893], ["Br", "2a", 0.1934, 0.0269, 0.0383], ["Br", "2a", 0.2054, 0.5128, 0.3705], ["Br", "2a", 0.2546, 0.7395, 0.7474], ["Br", "2a", 0.2913, 0.2734, 0.7312]], "relaxed_in": "r²SCAN+U+rVV10 (U = 3 eV on Cu)", "starting_structure": "a calculated one from the Alexandria database"}, "ground_state": {"method": "r²SCAN+U+rVV10", "program": "dft", "energy_above_hull_meV_per_atom": 14, "magnetic_order": "antiferromagnetic"}, "notes_on_the_results": {"notes": ["They are fitted to E = −Σ J e·e over pairs of unit vectors, so a positive J favours parallel spins. There are 6 couplings, out to 9.1 Å, which take in those of longer bonds. Of the couplings, 1 is too small to tell from none, and taken as none. The fit misses the energies by 0.02 meV per spin, where those energies span 1.2 meV per spin. So large a misfit could hide weak couplings that matter, so the results are rough.", "All of one atom's couplings add up to: Cu +1.42 meV. In such a sum each counts as positive where it favours this order. In the model, parallel spins lie 0.98 meV per spin above this order, with the structure held.", "In the model this order is stable against every small turn, so no spiral, canting or other order lies lower.", "The remaining notes are on the crystal's structure and ground state.", "The crystal's relaxation began in space group P2_1/m with 14 atoms in the primitive cell, and didn't keep that symmetry."]}, "run_times": {"this_property": ["r²SCAN+U+rVV10 single point, 12 runs (spin-polarised): from 32 s (28 atoms, 24 k-points) to 1.7 min (56 atoms, 12 k-points) on 16 vCPUs (Intel Xeon), summing to 14 min.", "UppASD, classical Heisenberg Monte Carlo temperature scan with the model's ground state and spin waves (4 spins and 20 couplings per cell, supercells of some thousands of spins): 26 s on 16 vCPUs (AMD EPYC).", "Together these used 3.8 vCPU-hours."]}}